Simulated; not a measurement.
{"step": "SiF3CH3* → CH3* + SiF3*", "face": "Ir(111)", "about": "Part of a network of reactions for the thermal atomic layer deposition of Ir on itself. The slab was cut from the crystal at rev-vdW-DF2's lattice (a = 3.859 Å), and is 11.1 Å thick, with its lowest 67% of atoms held. In rev-vdW-DF2's tests of this slab with Cl, CO and an adatom, a finer k-mesh than the energies' moved an energy of adsorption by up to 0.02 eV (1.0%), a wider cell (where the site was the same) by 0.05 eV (2.3%), and more held layers by 0.06 eV (2.9%), where the percentages are of those energies' mean size.", "method": "Plane-wave PAW DFT in our DFT code. rev-vdW-DF2 made the structures and vibrations, from starts that learned potentials proposed, and r²SCAN+rVV10, optB88-vdW and RPBE are single points on those structures. optB88-vdW is close kin to rev-vdW-DF2, so their agreement shows little, and RPBE has no dispersion, so it binds large fragments too weakly. A star marks what is adsorbed. Each fragment is alone in its cell on a clean face, where a film that grows is crowded and rough. Energies are electronic, with no zero-point energy unless they say so. The slab is Ir96, with its lowest 64 atoms held, in a cell of 1.03 nm² by 30 Å, with a dipole correction. Its k-mesh is 2×2 shifted for structures and 3×3 shifted for energies, which are extrapolated from a Gaussian smearing of 0.2 eV. Each energy had a search for lower electronic states. rev-vdW-DF2's also tested for a magnet, and the other methods have spin only where it found one. Wavenumbers are with the slab held still, so by the reduced mass the stretch of a bond to one of its atoms is too low, by up to about half where that atom is much the lighter. Reactants and products are each at their lowest found, and apart, from runs that aren't among those timed here. For a metal complex that any cycle doses, a whole silane, H2, O2, O3 and N2O, that is only among the forms in which it lands from the gas. Free molecules and solids were relaxed in rev-vdW-DF2 too, in cells and meshes of their own, and each method has one cutoff for them and the slab. Atoms count as bonded within 1.22 times the sum of their covalent radii plus 0.1 Å, and hollows of different stacking aren't told apart.", "search": "The learned potential PET-MAD began 18 scans and 40 guesses with the bonds half made, and refined the lowest, which it also tried at 24 other places. Another learned potential climbed from 32 copies of the lowest tops. DFT tried 3 of the lowest paths, and a lower one may exist. Moves between sites and conformers are taken to be faster than the step. One calculator jumped between all these structures, which is the likely cause of any warning on its trajectory's energy.", "known_errors": ["Against 15 barriers of small molecules on Ru, Rh, Ir and NiAl, derived from measurements (three are those of functionals that match molecular beams, one of them RPBE), the mean absolute error was 0.41 eV (46% of the mean size) in rev-vdW-DF2, 0.50 (55%) in r²SCAN+rVV10, 0.35 (39%) in optB88-vdW and 0.16 (18%) in RPBE. On average rev-vdW-DF2 put the 7 from the gas 0.56 eV (77%) too low, the 5 splittings on the surface 0.29 eV (31%) too low and the 3 recombinations 0.28 eV (22%) too high. In rev-vdW-DF2, 29 differences between them of over 0.2 eV (0.87 on average) were 58% off, and 86% had the right sign. So rev-vdW-DF2 missed our pass mark (0.2 eV and 25%, with differences under 50% off and 85% right in sign). RPBE met it. Trends between faces are barely tested. No measured case had a halogen, a precursor or a large ligand, or was on Mo or a silicide.", "A random 162 steps were searched again on PET-MAD alone, about three times as hard and from another seed. In rev-vdW-DF2 its top was over 0.1 eV lower (about 14% of a typical barrier) in 24, and that much higher in 11. Only 10 of the lower ones were converged saddles that lead to the products, and those were at most 0.5 eV lower.", "As a test of the program alone, VASP made r²SCAN+rVV10 single points on the same structures for 1099 steps of smaller fragments without spin. Its barriers differed from our DFT code's by a mean 0.004 eV (0.6% of their mean size), and by at most 0.03."], "outcome": "The top is a saddle that was converged on DFT's forces, with a negative curvature along its mode. DFT relaxations from its two sides gave the structures before and after it. Those could stop at 0.05 eV/Å, so either may be a shelf and no true minimum. It's the highest point of a path of several stages, not all of which DFT followed.", "top_above_the_reactants_eV": {"rev-vdW-DF2": 1.17, "r²SCAN+rVV10": 1.02, "optB88-vdW": 1.23, "RPBE": 1.71, "range": "0.69 eV, 54% of their mean size (0.21 eV without RPBE)"}, "top_above_the_free_molecule_eV": {"rev-vdW-DF2": 0.88, "r²SCAN+rVV10": 0.6, "optB88-vdW": 0.84, "RPBE": 1.88, "range": "1.28 eV, 122% of their mean size (0.28 eV without RPBE)", "signs": "agree"}, "reaction_energy_eV": {"rev-vdW-DF2": -0.74, "r²SCAN+rVV10": -0.91, "optB88-vdW": -0.69, "RPBE": -0.34, "range": "0.57 eV, 85% of their mean size (0.22 eV without RPBE)", "signs": "agree"}, "rates": {"about": "By transition-state theory, at kT/h over the highest in free energy of the top and the two sides, with no tunnelling, diffusion or count of equivalent paths. Where two fragments meet, a constant is per site, and is to be multiplied by both coverages. The adsorbate's atoms vibrate harmonically on a rigid slab, with imaginary modes and those under 50 cm⁻¹ raised to that, which understates the entropy of what is loosely bound.", "°C": [200, 300, 400], "forward": {"rev-vdW-DF2_zero_point_change_to_the_top_eV": -0.04, "rev-vdW-DF2_prefactor_over_the_top_at_300_°C_per_s": "1.8e+11", "log10_rate_constant_per_s": {"rev-vdW-DF2": [-0.8, 1.3, 2.8], "r²SCAN+rVV10": [0.8, 2.6, 3.9], "optB88-vdW": [-1.5, 0.8, 2.3], "RPBE": [-6.5, -3.4, -1.2], "range": [7.3, 6.0, 5.1], "range_without_RPBE": [2.3, 1.8, 1.6]}}, "backward": {"rev-vdW-DF2_zero_point_change_to_the_top_eV": -0.02, "rev-vdW-DF2_prefactor_over_the_top_at_300_°C_per_s": "6.3e+11", "log10_rate_constant_per_s": {"rev-vdW-DF2": [-8.4, -4.9, -2.4], "r²SCAN+rVV10": [-8.6, -5.1, -2.5], "optB88-vdW": [-8.5, -5.0, -2.5], "RPBE": [-9.9, -6.1, -3.4], "range": [1.5, 1.2, 1.0], "range_without_RPBE": [0.2, 0.2, 0.1]}}, "from_the_gas": {"about": "Of an ideal gas that is trapped at every collision, and then either leaves or takes this step, on 15 sites a nm².", "collisions_per_site_and_s_at_10_Pa": [8100.0, 7300.0, 6800.0], "log10_chance_per_collision": {"rev-vdW-DF2": [-13.6, -11.8, -10.5], "r²SCAN+rVV10": [-10.6, -9.3, -8.4], "optB88-vdW": [-13.1, -11.5, -10.2], "RPBE": [-24.2, -20.6, -18.0], "range": [13.6, 11.3, 9.6], "range_without_RPBE": [3.0, 2.5, 2.1]}}}, "in_rev-vdW-DF2": {"apart": {"SiF3CH3*": "no bond to the slab", "CH3*": "C to 1 Ir", "SiF3*": "Si to 1 Ir"}, "along_the_path": {"before": {"eV_against_the_top_on_the_structures_mesh": -0.04, "parting_C1–Si5_Å": 1.93, "bonded": "Si to 1 Ir; F to 1 Ir"}, "top": {"eV_against_the_top_on_the_structures_mesh": 0.0, "parting_C1–Si5_Å": 2.0, "bonded": "Si to 1 Ir; F to 1 Ir"}, "after": {"eV_against_the_top_on_the_structures_mesh": -1.16, "parting_C1–Si5_Å": 2.77, "bonded": "C to 2 Ir; H to 1 Ir; Si to 2 Ir"}}, "at_the_top": {"bonds_to_the_slab_Å": {"Si5–Ir(s)": [2.48], "F6–Ir(s)": [2.18]}, "own_bonds_Å": {"C1–H2": 1.09, "C1–H3": 1.11, "C1–H4": 1.09, "C1–Si5": 2.0, "Si5–F6": 1.75, "Si5–F7": 1.61, "Si5–F8": 1.61}, "bader_charge_e": -0.07, "bader_charges_e": {"C1": -0.54, "H2": 0.03, "H3": 0.07, "H4": 0.04, "Si5": 2.8, "F6": -0.78, "F7": -0.84, "F8": -0.85}, "work_function_eV": {"clean": 5.75, "with_it": 6.0}, "d_band_centre_of_the_bonded_atoms_when_clean_eV": -2.13, "largest_move_of_a_slab_atom_Å": 0.21, "wavenumbers_cm-1": "106i 34 41 83 85 125 173 242 280 319 342 419 479 530 680 754 762 871 1141 1349 1385 2904 3012 3072", "structure_Å": "C1 0.00 0.00 2.80; H2 1.04 0.06 2.46; H3 0.00 -0.15 3.89; H4 -0.57 0.90 2.57; Si5 -0.98 -1.73 2.54; F6 -1.85 -3.20 2.17; F7 -2.23 -1.22 3.43; F8 0.11 -2.57 3.38; Ir(s) -0.58 -1.00 0.21; Ir(s) -1.95 -3.37 0.00"}}, "notes": ["SiF3CH3* is taken as it lands from the gas, with no full bond from its Si to the slab. A form with one may be much lower, and may be the one in which it lands on another face.", "In RPBE the reactant lies above the free molecule at this structure, so that method's rates here mean little."], "run_times": ["a search for a fragment's poses with the learned potential PET-MAD (104 atoms): 657 s on 16 vCPUs (AMD EPYC).", "a search for a step's saddles with the learned potential PET-MAD (104 atoms): 2,670 s on 16 vCPUs (AMD EPYC).", "rev-vdW-DF2 search for a saddle and its ends in our DFT code, with the learned potential PET-MAD choosing the steps, 2 runs (104 atoms): 1,022 to 4,160 s each on 16 vCPUs (AMD EPYC, Intel Xeon).", "rev-vdW-DF2 relaxation of a slab in our DFT code (96 atoms): 58 s on 16 vCPUs (AMD EPYC).", "rev-vdW-DF2 single point on a slab in our DFT code, with a search for lower electronic states, 3 runs (96 to 104 atoms): 37 to 542 s each on 16 vCPUs (AMD EPYC).", "r²SCAN+rVV10 single point on a slab in our DFT code, with a search for lower electronic states, 2 runs (96 to 104 atoms): 276 to 1,032 s each on 16 vCPUs (AMD EPYC, Intel Xeon).", "optB88-vdW single point on a slab in our DFT code, with a search for lower electronic states, 2 runs (96 to 104 atoms): 70 to 79 s each on 16 vCPUs (AMD EPYC).", "RPBE single point on a slab in our DFT code, with a search for lower electronic states, 2 runs (96 to 104 atoms): 52 to 73 s each on 16 vCPUs (AMD EPYC).", "searches for saddles and their ends with a learned potential, and not DFT (104 atoms): 25 s on one shared H100.", "rev-vdW-DF2 force constants of an adsorbate by finite differences in our DFT code, 2 runs (104 atoms): 628 to 2,254 s each on 16 vCPUs (Intel Xeon)."]}